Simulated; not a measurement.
{"kind": "a ferroelectric domain wall's energy and its barrier to moving", "material": "ZnO", "phase": "wurtzite (P6₃mc), whose non-polar parent has flat hexagonal layers. That phase is assumed, and needn't be the stable one, nor switch in practice", "condition": "a bulk crystal strained across its polar axis, by −1% in both directions, with c relaxed, as in a film", "wall": "180° wall on (10-10), the zigzag inversion boundary IDB*", "method": "Plane-wave PAW DFT at 0 K, with no applied field and no zero-point energy, in our DFT code, whose builds are named with the runs below. The main method is r²SCAN+rVV10, on whose forces the structures were relaxed. The periodic cell has 36 sites and two walls, and is 25 Å long. Its first two vectors are the single domain's, and its third was free, under that domain's own stress, so that the energies are enthalpies. The two domains were joined at a plane and relaxed, from 3 starts. The learned potential PET-MAD then relaxed 15 shaken or shifted copies of one wall, and found no other low form that passed our tests. The step is a climbing elastic band of 7 images, on which one wall moves by 2.77 Å to its next like place, everywhere at once. PET-MAD relaxed 4 starting paths, and DFT 1 of them, with steps that the potential proposed. All that was done again in r²SCAN and PBEsol, each from its own relaxed crystal. The values in LDA and HSE06 are single points on the main method's structures, stretched to each one's own lattice, which tend to agree better than separate relaxations would. Our DFT code's energies are on a 4×6×1 k-mesh through Γ, where the relaxations had it shifted, at a cutoff of 540 eV (510 in HSE06). Its search for lower electronic states was on for each of those points, which were closed shells, without spin. A real wall moves far more easily, by small nuclei and with the help of heat.", "numerical_checks": "In a few early wurtzites and PbTiO₃, VASP's wall energies and barriers on the same structures lay within 3% of these. In 19 walls a search three times as wide changed no energy by over 0.1%, and lowered no barrier by over 3.4 mJ/m² (7%). In short cells of 17 wurtzites and PbTiO₃ the RPA's wall energies lay 3 to 14% over r²SCAN's, and its barriers within 9%. In AgI, CuI and CuBr its energies were 25 to 290% higher, and its barriers up to 41%. In nine fluorites its energies lay within 3%, but for the Pbca wall's, which were about 10 mJ/m² (35 to 71%) lower, and its barriers were up to 54% higher. In longer cells GaN's values moved by under 1%, and the energy and barrier of PbTiO₃'s 90° wall by 1.5 and 11%.", "series": ["The 180° wall on (10-10), the zigzag inversion boundary IDB*, in bulk ZnO that is strained across its polar axis, changing the biaxial strain"], "lab_check": "No measured barrier or binding energy was found, nor any directly measured wall energy, so those are unchecked. The main method met five of six marks on walls' structure and gap, which were set beforehand. At GaN's (10-10) wall one domain's Ga layers lie 7.5 pm along c from the other's N layers, against a measured 8 ± 1 (7% less), and the wall expands by 4.7 pm, against 0 ± 4, which is the miss (1.7% of the planes' spacing; Labat et al., doi:10.1021/acsnano.5b03857). That plane is lower than (11-20), as is seen. The gap there is unchanged within 0.4%, where luminescence suggests a fall of 0.55% (arXiv:1607.04036). That met its mark only barely, so small changes of a gap shouldn't be trusted. In GaN with 31% Sc, the steps between facing columns are 2% larger for the metals, and 15% smaller for N, than those imaged in a film that its authors modelled at that share (arXiv:2312.08645).", "wall_energy_mJ_per_m2": {"r²SCAN+rVV10": 198.0, "r²SCAN": 178.5, "PBEsol": 172.3, "LDA": 200.5, "HSE06": 154.0}, "barrier_to_one_step_mJ_per_m2": {"r²SCAN+rVV10": 274.5, "r²SCAN": 268.1, "PBEsol": 264.2, "LDA": 295.3, "HSE06": 264.6}, "agreement": "The methods agree on the sign of the wall's energy, and span 23% of the largest value. The methods agree on the sign of the barrier, and span 11% of the largest value.", "frame": "The wall lies in the xy plane, with the domain A above it and B below, and a step moves it upwards, so that B grows. From the non-polar parent, A's cations are shifted against its anions towards +x, and B's towards −x, and at a 90° wall both towards +z as well. A row is a line of atoms along x.", "in_r²SCAN+rVV10": {"single_domain": {"lattice_Å": {"a": 3.194, "c": 5.25}, "tensile_stress_GPa": {"a": -2.2, "c": 0.0}, "change_of_polarisation_as_the_wall_passes_by_Berry_phases_µC_per_cm2": 179.4}, "expansion_across_the_wall_pm": 7, "offset_of_A's_cation_lattice_from_B's_along_x_and_y_pm": [72, 0], "rows_across_the_wall": {"columns": "element, height above the wall (Å), shift along x (Å) from the middle of its three anions in the basal plane and the two along c", "rows": ["Zn -4.6 -0.660", "Zn -3.7 -0.666", "Zn -1.8 -0.648", "Zn -0.9 -0.502", "Zn 0.9 0.502", "Zn 1.8 0.648", "Zn 3.7 0.666", "Zn 4.6 0.660", "Zn 6.5 0.661"]}, "bonds_and_charges": {"about": "An ion's neighbours are the counter-ions within 1.27 times the mean of its three shortest bonds.", "in_a_domain": {"Zn": {"ions_by_number_of_neighbours": {"4": 2}, "shortest_mean_longest_bond_Å": [1.958, 1.96, 1.965], "least_and_most_Bader_charge": [1.29, 1.29]}, "O": {"least_and_most_Bader_charge": [-1.29, -1.29]}}, "within_2.9_Å_of_the_wall": {"Zn": {"ions_by_number_of_neighbours": {"4": 4}, "shortest_mean_longest_bond_Å": [1.938, 1.958, 2.018], "least_and_most_Bader_charge": [1.29, 1.29]}, "O": {"least_and_most_Bader_charge": [-1.3, -1.29]}}, "the_same_at_the_top_of_the_step": {"Zn": {"ions_by_number_of_neighbours": {"3": 1, "4": 4}, "shortest_mean_longest_bond_Å": [1.907, 1.951, 2.096], "least_and_most_Bader_charge": [1.28, 1.3]}, "O": {"least_and_most_Bader_charge": [-1.3, -1.29]}}}, "step": {"wall's_area_in_the_cell_Å2": 16.8, "images'_energies_meV": [0, 41, 191, 287, 261, 287, 187, 32, 0], "share_of_the_step's_dipole_by_formal_charges": [0.0, 0.06, 0.18, 0.34, 0.52, 0.65, 0.82, 0.95, 1.0], "furthest_move": "Zn, by 0.67 Å", "order": "The cell's 2 moving rows go one after another.", "field_that_would_tilt_every_image_below_the_start_to_first_order_MV_per_cm": 20.0}}, "in_r²SCAN": {"lattice_Å": {"a": 3.203, "c": 5.265}, "tensile_stress_GPa": {"a": -2.2, "c": 0.0}, "change_of_polarisation_as_the_wall_passes_by_Berry_phases_µC_per_cm2": 178.0}, "in_PBEsol": {"lattice_Å": {"a": 3.197, "c": 5.265}, "tensile_stress_GPa": {"a": -2.2, "c": 0.0}, "change_of_polarisation_as_the_wall_passes_by_Berry_phases_µC_per_cm2": 179.2}, "band_edges": {"about": "On the k-mesh, with the potentials lined up in the middles of the domains.", "r²SCAN+rVV10": {"gap_of_a_single_domain_eV": 1.201, "gap_of_the_cell_with_walls_eV": 1.186, "shifts_of_its_valence_and_conduction_edges_eV": [0.05, 0.03]}, "HSE06": {"gap_of_a_single_domain_eV": 2.521, "gap_of_the_cell_with_walls_eV": 2.518, "shifts_of_its_valence_and_conduction_edges_eV": [0.04, 0.03]}}, "structure_in_r²SCAN+rVV10": {"about": "The atoms within 5.5 Å of the plane where the domains were joined, in Å.", "cell": [[5.25, 0.0, 0.0], [0.0, 3.194, 0.0], [0.0, 1.598, 25.03]], "atoms": ["Zn -0.367 1.597 -4.632", "O 2.918 1.597 -4.639", "Zn 2.254 0.001 -3.725", "O 0.293 0.001 -3.714", "Zn -0.357 0.001 -1.859", "O 2.927 0.001 -1.879", "Zn 2.298 1.598 -0.978", "O 0.279 1.598 -0.962", "Zn 0.318 1.597 0.992", "O 2.336 1.597 0.977", "Zn 2.972 3.194 1.874", "O -0.312 3.194 1.893", "Zn 0.361 3.194 3.739", "O 2.322 3.194 3.729", "Zn 2.982 1.597 4.648", "O -0.303 1.597 4.653"]}, "run_times": ["r²SCAN+rVV10 relaxation of the unit cell in our DFT code, with starts or steps proposed by the learned potential PET-MAD, and its Berry phases, 2 runs (4 atoms): 22 to 30 s each on 8 vCPUs (AMD EPYC).", "r²SCAN+rVV10 relaxations and elastic bands of a clean wall in our DFT code, with starts or steps proposed by the learned potential PET-MAD (36 atoms): 389 s on 8 vCPUs (AMD EPYC).", "r²SCAN+rVV10 single points in our DFT code, with a search for lower electronic states (36 atoms): 56 s on 8 vCPUs (AMD EPYC).", "LDA relaxation of the unit cell in our DFT code, with starts or steps proposed by the learned potential PET-MAD, and its Berry phases, 2 runs (4 atoms): 22 to 34 s each on 8 vCPUs (AMD EPYC).", "LDA single points in our DFT code, with a search for lower electronic states (36 atoms): 24 s on 8 vCPUs (AMD EPYC).", "HSE06 relaxation of the unit cell in our DFT code, with starts or steps proposed by the learned potential PET-MAD, 2 runs (4 atoms): 25 to 38 s each on 8 vCPUs (AMD EPYC).", "HSE06 single points in our DFT code, with a search for lower electronic states (36 atoms): 22 s on one H200.", "r²SCAN relaxation of the unit cell in our DFT code, with starts or steps proposed by the learned potential PET-MAD, and its Berry phases, 2 runs (4 atoms): 21 to 23 s each on 8 vCPUs (AMD EPYC).", "r²SCAN relaxations and elastic bands of a clean wall in our DFT code, with starts or steps proposed by the learned potential PET-MAD (36 atoms): 273 s on 8 vCPUs (AMD EPYC).", "r²SCAN single points in our DFT code, with a search for lower electronic states (36 atoms): 31 s on 8 vCPUs (AMD EPYC).", "PBEsol relaxation of the unit cell in our DFT code, with starts or steps proposed by the learned potential PET-MAD, and its Berry phases, 2 runs (4 atoms): 19 to 25 s each on 8 vCPUs (AMD EPYC).", "PBEsol relaxations and elastic bands of a clean wall in our DFT code, with starts or steps proposed by the learned potential PET-MAD (36 atoms): 433 s on 8 vCPUs (AMD EPYC).", "PBEsol single points in our DFT code, with a search for lower electronic states (36 atoms): 28 s on 8 vCPUs (AMD EPYC)."]}